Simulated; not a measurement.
{"formula": "BaLaCuO4", "space_group": "I4mm", "property": "band gap", "method": {"name": "HSE06, without phonons or spin–orbit coupling", "program": "dft", "known_error": "In our tests on nine magnetic oxides of copper, HSE06's gap was always wider than the measured one, by 1.4 eV on average."}, "notes": ["Whether the gap is direct is judged in the zone of the magnetic cell, which is twice as large as the crystal's primitive cell and folds its bands.", "The remaining notes are on the crystal's structure and ground state.", "r²SCAN can choose the wrong magnetic order, or give one to a crystal that really has none."], "structure": {"cell": {"a": 3.907, "c": 12.874}, "sites": [["Ba", "2a", 0, 0, 0], ["La", "2a", 0, 0, 0.28], ["Cu", "2a", 0, 0, 0.6445], ["O", "2a", 0, 0, 0.4661], ["O", "2a", 0, 0, 0.8003], ["O", "4b", 0, 0.5, 0.1536]], "relaxed_in": "r²SCAN", "starting_structure": "a calculated one from the Alexandria database"}, "values": {"band_gap_eV": 1.91, "gap_type": "direct", "least_direct_gap_eV": 1.91, "sizes_of_the_largest_moments_within_atomic_spheres_μB": {"Cu": 0.94, "O": 0.27}}, "ground_state": {"method": "r²SCAN", "program": "dft", "energy_above_hull_meV_per_atom": 21, "band_gap_eV": 0.68, "magnetic_order": "antiferromagnetic"}, "run_times": {"this_property": ["HSE06 single point with band energies (14 atoms, 36 k-points, bands at 7 k-points, spin-polarised): 58 s on 16 vCPUs (AMD EPYC)."]}}